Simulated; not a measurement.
{"formula": "Ca2TiPd3Sb4", "space_group": "P-4m2", "property": "orbital make-up of the electronic states", "method": {"name": "r²SCAN, with Löwdin's projections of the states", "program": "our DFT code", "known_error": "In our tests on 61 crystals, our DFT code and VASP agreed within 0.05 eV on a centre and 1 point on a share nine times in ten, but another choice of orbitals often changes a share by 10 to 60% of itself, and typically moves a centre by 0.1 eV, or by 0.3 for an early metal's d and 0.7 for a metal's p."}, "notes": ["Our DFT code projects the states on free atoms' orbitals, made orthogonal by Löwdin's method, and our own script averages over energy, so counts and shares are approximate.", "A shell's centre is the mean energy of the middle 80% of its filled states, over all its element's atoms, and its marks are the means around their 10% and 90% points. Its count includes its share of the bonds, so a formally empty shell has one too.", "Energies are from the Fermi level, and states are counted down to −12 eV, or −17 for Ti 3d, Sb 5s and Sb 5p. A shell may have gaps between its marks, so its centre is a mean and needn't be a level. Weight in a distant band can pull a mark far out, and the centre too.", "Densities of states are of both spins, and are converged to about 5%, except beside narrow peaks and in dips. Those at the Fermi level are averaged over about 0.1 eV, so beside a steep edge they take in its tail.", "The rest of the states lies in shells that aren't named, such as most elements' outer s, or in no orbital, as between the atoms. Most metals' empty p shells aren't projected on, so their neighbours' counts and shares take in part of that weight.", "The empty d shell of Ca is projected on for the shares, and not for the counts.", "The d shell of Ca is wide enough to take in part of the neighbours' states, so its weight at the Fermi level can be too high.", "These states are calculated without spin–orbit coupling, which would split Sb 5p.", "The remaining notes are on the crystal's structure and ground state.", "r²SCAN can give a metal moments that are too large, or that the real one lacks, and can choose the wrong order."], "caution": "The crystal's structure or ground state is in some doubt; see the notes after the results.", "values": {"filled_shells": {"Ti 3d": {"electrons_per_atom": 2.9, "centre_eV": -1.64, "lower_mark_eV": -4.6, "upper_mark_eV": -0.2}, "Pd 4d": {"electrons_per_atom": 9.5, "centre_eV": -3.36, "lower_mark_eV": -4.8, "upper_mark_eV": -1.7}, "Sb 5s": {"electrons_per_atom": 1.7, "centre_eV": -9.83, "lower_mark_eV": -11.6, "upper_mark_eV": -4.0}, "Sb 5p": {"electrons_per_atom": 3.8, "centre_eV": -3.47, "lower_mark_eV": -5.9, "upper_mark_eV": -1.0}}, "states_at_the_fermi_level_per_eV_per_atom": 0.28, "mean_states_per_eV_per_atom_in_ranges_from_the_fermi_level": {"−1.5 to 0 eV": 0.52, "−0.3 to 0 eV": 0.34, "0 to 0.3 eV": 0.32, "0 to 1.5 eV": 0.54}, "shares_at_the_fermi_level_percent": {"Ti 3d": 46, "Sb 5p": 21, "Pd 4d": 11, "Ca 3d": 9, "Sb 5s": 4, "the rest": 9}, "states_at_the_fermi_level_per_eV_per_atom_of_its_element": {"Ca 3d": 0.13, "Ti 3d": 1.32, "Pd 4d": 0.11, "Sb 5s": 0.027, "Sb 5p": 0.15}}, "structure": {"cell": {"a": 4.444, "c": 11.601}, "sites": [["Ca", "2g", 0, 0.5, 0.2549], ["Ti", "1a", 0, 0, 0], ["Pd", "1b", 0.5, 0.5, 0], ["Pd", "2g", 0, 0.5, 0.6369], ["Sb", "1c", 0.5, 0.5, 0.5], ["Sb", "1d", 0, 0, 0.5], ["Sb", "2g", 0, 0.5, 0.863]], "relaxed_in": "r²SCAN", "starting_structure": "a calculated one from the Alexandria database"}, "ground_state": {"method": "r²SCAN", "program": "our DFT code", "energy_above_hull_meV_per_atom": 69, "magnetic_order": "antiferromagnetic", "kind_of_order_is_decided_in_this_method": false}, "repeats": [{"of": "the analysis of the shells", "report": ["VASP has no result, since this run didn't finish."]}, {"of": "the analysis of the Fermi level", "report": ["VASP has no result, since this run didn't finish."]}], "notes_on_the_results": {"notes": ["Within 1.5 eV of the Fermi level the density of states, per eV and atom and averaged over about 0.1 eV, is highest (0.85) at the lower end of that range. Within 1.5 eV of the Fermi level it is lowest (0.27) at −0.05 eV.", "The remaining notes are on the crystal's structure and ground state.", "The magnetic order is undecided, since the lowest states are too close to rank with confidence."]}, "run_times": {"this_property": ["Our DFT code, r²SCAN single point with density of states, 2 runs (20 atoms, 192 k-points, 675-point k-mesh for the density of states, spin-polarised): 2.5 to 2.7 min each on 16 vCPUs (AMD EPYC).", "Of these, the runs added for the analysis of the shells (methods run: r²SCAN) used 43 vCPU-minutes.", "Of these, the runs added for the analysis of the Fermi level (methods run: r²SCAN) used 41 vCPU-minutes.", "A calculation may also rest on runs that weren't added for it."]}}